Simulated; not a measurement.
{"formula": "Sc3RuZn8", "space_group": "P3m1", "property": "optical response and colour of a metal", "method": {"name": "r²SCAN", "program": "dft", "known_error": "In our tests on 21 metals, its reflectance near 633 nm missed the measured one by 4 percentage points in the median, but by 19 to 28 in copper, TiN and AuAl₂, and in an earlier test by 38 in VN."}, "notes": ["The spectrum is that of independent particles, without local fields or spin–orbit coupling. The free electrons' damping isn't calculated, but taken as 0.1 eV. The transitions between bands are smeared by 0.1 eV, and their lifetimes, which would smooth peaks and dips, are left out.", "A reflectance is a flat surface's at normal incidence, and the colour is that of its mirror reflection in daylight. They and ε are means over polarisations. The film is free-standing and has that mean ε, and the sunlight is AM1.5G. The sphere is far smaller than the wavelength, and a value for a range is a mean over photon energy.", "The lowest plasmon is taken as the first energy at which ε₁ rises through zero with an ε₂ under 2, or under 5 if that zero is sharp. The strongest peak of energy loss can lie far higher. Over 8 eV ε₁ often grazes zero, so the plasmon can be many eV wide, and another zero could have counted. Its energy hasn't been tested against measurement."], "values": {"unscreened_plasma_energy_of_free_electrons_eV": 2.3, "least_unscreened_plasma_energy_over_polarisations_eV": 1.87, "polarisation_of_plasmon_and_onset": "across c", "lowest_plasmon_eV": 13.88, "interband_onset_eV": null, "reflectance_percent": {"450 nm": 51, "550 nm": 51, "633 nm": 54, "650 nm": 54}, "permittivity_at_633_nm": {"ε1": 0.41, "ε2": 21}, "interband_ε2": {"0.5 eV": 82, "0.75 eV": 59, "1 eV": 30, "1.25 eV": 30, "1.5 eV": 24, "2 eV": 20, "3 eV": 16, "5 eV": 9.1}, "colour_CIELAB": {"L*": 77, "a*": 2, "b*": 1, "C*": 2}, "sunlight_absorbed_by_an_opaque_piece_percent": 43, "daylight_through_a_10_nm_film_percent": 25, "width_of_hyperbolic_range_eV": 0.0, "absorption_of_a_small_sphere_in_water_um2_per_um3": {"400 to 700 nm": 14, "700 to 1350 nm": 5.4}, "mean_interband_ε2_from_800_to_2500_nm": 42}, "structure": {"cell": {"a": 5.072, "c": 8.351}, "sites": [["Sc", "1a", 0, 0, 0], ["Sc", "1a", 0, 0, 0.3771], ["Sc", "1b", "1/3", "2/3", 0.5464], ["Ru", "1b", "1/3", "2/3", 0.8657], ["Zn", "1c", "2/3", "1/3", 0.4523], ["Zn", "1c", "2/3", "1/3", 0.9465], ["Zn", "3d", 0.4957, 0.5043, 0.1925], ["Zn", "3d", 0.8366, 0.1634, 0.7067]], "relaxed_in": "r²SCAN", "starting_structure": "a calculated one from the Alexandria database"}, "ground_state": {"method": "r²SCAN", "program": "dft", "energy_above_hull_meV_per_atom": 29, "magnetic_order": "none"}, "notes_on_the_results": {"notes": ["The free electrons' plasma energy is 2.30 eV (2.5 across c and 1.9 along c). The plasmon is given for light polarised across c, where the crystal conducts best. That polarisation's ε₁ first rises through zero at 0.17 eV, but with an ε₂ of 251 that is too damped to count as a plasmon. The lowest zero that is sharp, or has little loss, is the plasmon at 13.88 eV.", "For light polarised across c, the ε₂ of the transitions between bands is already over 1 at 0.3 eV, the lowest energy that is looked at, so no onset is given. A clear window, in which it stays under 1 just above the plasmon, is looked for only where the plasmon lies under 5 eV.", "At 633 nm, by axis, ε is 0.79 + 19i across c and −0.35 + 26i along c. Depending on the polarisation, it reflects 52% across c and 58% along c, a contrast of 6 points.", "The absorption of a small sphere of it in water has no strong, clear peak between 0.5 and 5 eV, but rises to 55 μm² per μm³ by 5 eV. The sphere's plasmon needs ε₁ near −3.5 and a small ε₂.", "From 0.3 eV, the lowest energy that is looked at, to 1.59 eV, ε₁ is negative for one polarisation and positive for another, and that is the widest of several such stretches. But to count as hyperbolic it has to be larger in size than ε₂ in both, and no such range is 0.05 eV wide. Within that stretch it comes nearest at 0.98 eV, where ε is −12 + 31i across c and 13 + 32i along c."]}, "run_times": {"this_property": ["r²SCAN single point with independent-particle optics (12 atoms, 450 k-points, 152 bands, k·p interpolation between the k-points): 2.2 min on 4 vCPUs (AMD EPYC)."]}}